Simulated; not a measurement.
{"formula": "CdInF5", "space_group": "C2/c", "property": "relaxed structure and formation energy", "method": {"name": "r²SCAN", "program": "dft", "known_error": "On oxides and halides in our tests, it missed measured formation enthalpies by 0.07 eV per atom and volumes by 1% on average. Its competing phases and elements may have used any of our builds. Put on one zero, their energies agreed within 0.13 meV per atom in nine of ten, but about one magnetic run in fifty ended in another state."}, "notes": ["A learned potential took the relaxation's first steps, and DFT finished it. No distortion of lower symmetry was looked for, except any that an order of spins or orbitals brings, so the crystal may be unstable against one.", "The hull is built from a list of measured and predicted phases of these elements, in the same method. Most of those were relaxed by a learned potential and then loosely by DFT, which in a few left the potential's cell as it was.", "A label such as F1 counts that element's sites, in the structure's order.", "The formation energy is relative to hcp Cd, tetragonal In and F₂ molecules.", "Our list of phases has no other structure of this formula, so none was compared.", "The gap of a halide in r²SCAN is typically 25 to 35% too narrow, by our tests."], "structure": {"cell": {"a": 9.194, "b": 6.66, "c": 7.942, "beta": 115.26}, "sites": [["Cd", "4e", 0, 0.463, 0.25], ["In", "4a", 0, 0, 0], ["F", "4e", 0, 0.1045, 0.25], ["F", "8f", 0.0231, 0.3055, 0.9687], ["F", "8f", 0.2426, 0.0422, 0.632]], "relaxed_in": "r²SCAN", "before_relaxation": {"source": "a calculated one from the Alexandria database", "space_group": "C2/c", "cell": {"a": 9.321, "b": 6.777, "c": 8.093, "beta": 115.49}, "sites": [["Cd", "4e", 0, 0.4657, 0.25], ["In", "4a", 0, 0, 0], ["F", "4e", 0, 0.1042, 0.25], ["F", "8f", 0.0195, 0.3044, 0.9674], ["F", "8f", 0.2432, 0.0372, 0.6307]]}}, "values": {"formation_energy_eV_per_atom": -2.624, "energy_above_hull_meV_per_atom": 48, "cohesive_energy_eV_per_atom": 3.75, "band_gap_eV": 4.08, "gap_is_direct": true, "least_direct_gap_eV": 4.08, "density_g_per_cm3": 4.87, "volume_Å3_per_atom": 15.71, "magnetic_order": "none", "dimensions_of_bonding": 3, "is_polar": false, "nearest_neighbours_Å": {"In–F": 2.04, "Cd–F": 2.14}, "neighbours": {"Cd": "7 F at 2.14 to 2.56 Å [distorted CdF₇ pentagonal bipyramid]", "In": "6 F (2 at 2.04, 2 at 2.07 and 2 at 2.10 Å) [InF₆ octahedron, angles 80 to 100°]", "F1": "2 In at 2.10 Å (141° apart) and 1 Cd at 2.39 Å", "F2": "1 In at 2.07 Å and 2 Cd at 2.26 and 2.56 Å", "F3": "1 In at 2.04 Å and 1 Cd at 2.14 Å (In–F–Cd 170°)"}, "shortest_distances_of_other_pairs_Å": {"Cd–In": 3.67, "In–In": 3.97}, "lowest_mixture_of_other_formulas": [{"formula": "InF3", "space_group": "R-3c", "share_of_atoms": 0.571, "formation_energy_eV_per_atom": -2.804, "structure_is_from": "the Materials Project"}, {"formula": "CdF2", "space_group": "Fm-3m", "share_of_atoms": 0.429, "formation_energy_eV_per_atom": -2.495, "structure_is_from": "the Materials Project"}], "energy_above_that_mixture_meV_per_atom": 48}, "notes_on_the_results": {"notes": ["Through its 7 F, Cd shares edges with 2 Cd and 2 In, and corners with 4 In. Through its 6 F, In shares edges with 2 Cd, and corners with 4 Cd and 2 In (In–F–In 141°).", "The relaxed crystal is itself among the listed phases, one from Alexandria.", "No moments survive from a start with parallel spins.", "The band gap is direct, at Γ."]}, "run_times": {"relaxation_and_ground_state": ["The learned potential PET-MAD, first guess at the structure, which DFT may not use (14 atoms): 17 s on 4 vCPUs (AMD EPYC).", "r²SCAN single point, 2 runs (14 atoms): 9 s (48 k-points, spin-polarised) and 61 s (192 k-points) on 4 vCPUs.", "r²SCAN relaxation (14 atoms, 48 k-points, 6 steps): 9 s on 4 vCPUs (Intel Xeon 6975P-C).", "r²SCAN single point with band energies, 2 runs (14 atoms, 48 k-points): 6 s (bands at 6 k-points) and 23 s (bands at 103 k-points) on 4 vCPUs (AMD EPYC).", "Together these used 8.3 vCPU-minutes."]}}